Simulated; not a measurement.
{"formula": "TbAgAs2", "space_group": "Pnma", "property": "pair of antisites", "of": {"defect": "Ag and As on each other's sites", "charge": 0}, "method": {"name": "r²SCAN supercell, relaxed in a fixed cell", "program": "our DFT code", "known_error": "It wasn't checked against measurement; in our tests larger cells changed it by up to 0.52 eV, and may change it by more where the two atoms aren't neighbours or leave their sites."}, "notes": ["Two nearby atoms of unlike elements, from among Ag, As and Tb, were exchanged in a supercell of 80 atoms that repeats every 8.9 Å, and all atoms were relaxed in the fixed cell.", "An element's sites are numbered in the order in which the structure lists them.", "The remaining notes are on the crystal's structure and ground state.", "Tb is calculated as trivalent, with its 4f electrons held in the core, so their moment and levels are left out. Its PAW file is pslibrary's, regenerated with an added f projector that was set by agreement with VASP."], "values": {"energy_to_exchange_two_nearby_atoms_eV": 2.3}, "structure": {"cell": {"a": 21.023, "b": 3.956, "c": 3.975}, "sites": [["Tb", "4c", 0.1134, 0.25, 0.2326], ["Ag", "4c", 0.2499, 0.25, 0.7311], ["As", "4c", 0.0014, 0.25, 0.7077], ["As", "4c", 0.3425, 0.25, 0.232]], "relaxed_in": "r²SCAN", "starting_structure": "a calculated one from the Materials Project"}, "ground_state": {"method": "r²SCAN", "program": "our DFT code", "energy_above_hull_meV_per_atom": 29, "magnetic_order_without_4f_moments": "none"}, "notes_on_the_results": {"notes": ["The cheapest pair is Ag–As1 (5.29 Å), whose exchange takes 2.30 eV.", "The mean distance to the atoms that were nearest to each site goes from 2.79 to 2.80 Å with As on Ag's site (4 Ag and 4 As, which end at 2.64 to 2.95 Å) and from 2.58 to 2.71 Å with Ag on As1's site (2 As). The distances that shorten by 0.4 Å or more, to under 3.6 Å, are 6 As–As from 3.05 to 2.61 Å.", "The final run's finer k-points raised the swap's energy by 0.10 eV, which is included. One Tb lies 8.8 Å away, about as far as the supercell reaches, yet its bond to one As, which is 6.1 Å from the defect, goes from 3.02 to 3.12 Å. So the distortion may be that of the defect and its copies together, and a lone one's may differ. A learned potential (PET-OMat) gave DFT its first guesses, and found no other low minimum by pushing the atoms around this pair, leaving aside any in which it goes back. Also relaxed: Ag–As1 (5.23 Å), 0.01 eV higher; Ag–As1 (5.90 Å), 0.04 eV higher; Ag–As1 (5.96 Å), 0.07 eV higher; Ag–Tb (3.49 Å), 0.72 eV higher; Ag–As2 (2.78 Å), 0.87 eV higher; Ag–As2 (2.77 Å), 0.92 eV higher. Part of that comparison is only on the relaxation's coarser k-points. Further pairs were relaxed only with that potential, which puts As1–Tb (3.15 Å), As1–Tb (3.02 Å), As1–Tb (3.13 Å) and As2–Tb (2.95 Å) higher, though it can misrank them."]}, "run_times": {"this_property": ["The learned potential PET-OMat, relaxations of a supercell with an antisite pair (80 atoms, 11 defect positions): 60 s on 16 vCPUs (Intel Xeon).", "Our DFT code, r²SCAN relaxation in a fixed cell, 8 runs (80 atoms, 12 k-points): from 2.7 min (7 steps) to 12 min (11 steps) on 16 vCPUs, summing to 38 min.", "Our DFT code, r²SCAN single point, 19 runs: from 48 s (16 atoms, 500 k-points) to 12 min (80 atoms, 100 k-points) on 16 vCPUs (AMD EPYC), summing to 89 min.", "Our DFT code, r²SCAN single point (16 atoms, 60 k-points): 50 s on 4 vCPUs (Intel Xeon).", "Together these used 34 vCPU-hours.", "Its runs, timed or not, include those on the perfect crystal."]}}